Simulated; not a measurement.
{"material": "amorphous Si₈₉La₁₁ oxide", "nominal_atomic_percent": {"La": 3.74, "O": 66.04, "Si": 30.22}, "how_its_cells_were_made": "The learned potential PET-MAD-S 1.6 cooled 6 melts of about 101 atoms (starting temperature 4100 to 4400 K) at 90 to 97 K/ps, with its pressure corrected to DFT's, to 45% of their starting temperature, and then to 300 K in a few ps. VASP, in r²SCAN+rVV10 without spin, then relaxed each glass's atoms and volume at 0 K. Springs kept the hot anions from pairing. So fast a quench leaves more disorder than a real glass has, and the composition may really crystallise or unmix.", "cell": "Number 6 of 6. One cell's values scatter about the glass's.", "atoms_in_the_cell": {"La": 2, "O": 65, "Si": 31}, "structure": {"method": "A learned potential's quench, last relaxed in r²SCAN+rVV10 by our DFT code.", "cubic_cell_side_angstrom": 11.208, "positions_angstrom": {"La": [[9.61, 4.89, 4.32], [1.03, 7.71, 4.69]], "O": [[4.6, 6.26, 1.56], [3.09, 8.87, 8.58], [1.81, 3.05, 5.04], [2.25, 10.32, 6.38], [5.03, 10.12, 10.13], [3.28, 3.98, 0.77], [5.98, 0.95, 0.24], [1.98, 3.84, 7.5], [8.21, 10.95, 1.06], [7.93, 4.98, 6.94], [3.95, 6.48, 7.6], [5.49, 2.2, 4.99], [2.83, 2.64, 9.7], [10.62, 7.1, 3.14], [1.43, 2.15, 0.77], [11.1, 10.74, 7.77], [5.66, 10.11, 1.72], [2.17, 6.35, 0.73], [10.38, 8.77, 5.4], [6.59, 2.87, 7.33], [4.12, 2.13, 7.35], [4.01, 6.48, 4.14], [5.6, 10.18, 4.66], [5.74, 8.09, 3.16], [7.77, 9.53, 5.9], [3.5, 8.05, 5.82], [3.56, 9.8, 3.12], [1.64, 0.26, 2.61], [5.52, 9.4, 7.42], [7.83, 3.67, 9.47], [9.27, 4.69, 0.13], [7.55, 7.42, 7.72], [3.55, 4.91, 5.8], [5.43, 7.63, 9.45], [8.69, 6.99, 1.43], [8.18, 2.27, 0.52], [8.58, 8.77, 3.46], [4.13, 1.17, 3.03], [6.81, 1.25, 2.74], [6.51, 5.72, 3.19], [10.14, 9.19, 1.37], [10.87, 6.65, 0.01], [7.35, 9.31, 9.39], [8.21, 3.87, 2.95], [10.38, 3.16, 5.39], [0.48, 0.81, 5.48], [8.42, 6.98, 5.35], [8.5, 6.9, 10.05], [9.72, 8.68, 8.51], [1.53, 6.62, 9.41], [1.03, 4.37, 10.65], [0.16, 2.28, 3.18], [6.24, 0.46, 6.71], [5.49, 3.43, 2.71], [0.97, 5.54, 5.46], [5.87, 6.46, 5.91], [9.96, 10.63, 10.29], [5.94, 5.15, 8.59], [1.33, 8.07, 7.22], [10.63, 0.59, 1.31], [1.74, 1.25, 7.82], [0.76, 9.13, 9.7], [6.79, 4.46, 0.73], [3.51, 11.15, 0.78], [4.01, 5.67, 10.21]], "Si": [[10.67, 9.87, 9.06], [8.31, 8.08, 8.96], [1.06, 5.97, 10.82], [2.03, 4.39, 5.95], [2.71, 2.51, 8.08], [3.2, 0.01, 2.38], [5.75, 9.15, 9.05], [7.31, 1.07, 1.19], [5.05, 10.84, 0.36], [2.16, 3.25, 11.05], [4.8, 6.24, 8.93], [6.29, 10.16, 6.15], [5.54, 1.91, 6.58], [9.31, 6.3, 0.1], [9.54, 8.03, 2.36], [1.63, 8.09, 8.85], [4.21, 6.42, 5.88], [7.09, 4.15, 8.12], [0.38, 2.29, 4.81], [6.79, 4.35, 2.38], [7.98, 3.74, 11.09], [1.06, 0.18, 6.85], [8.83, 8.6, 5.06], [5.16, 6.6, 3.05], [7.36, 6.45, 6.48], [9.75, 10.62, 0.7], [5.19, 9.56, 3.2], [2.79, 8.91, 6.97], [5.48, 1.98, 3.4], [3.6, 5.56, 0.55], [0.66, 1.36, 1.94]]}}, "density": {"method": "The volume that VASP's r²SCAN+rVV10 gave after the learned potential's quench.", "known_error": "It was 4% from the measured density (root mean square) in 45 oxide glasses and dense films.", "g_per_cm3": 2.58}, "thermal_conductivity": {"method": "Calculated by the harmonic theory of Allen and Feldman, in r²SCAN+rVV10 without spin, by our plane-wave PAW DFT code. That relaxed the cell's atoms again at its volume, to 0.003 eV/Å, and found its force constants by perturbation theory, at 500 eV and Γ. They were interpolated to 4×4×4 wavevectors, with the long-ranged forces of the Born charges. A mode's diffusivity sums its couplings to the others by the heat flux, and we gave that sum's delta function a Gaussian's standard deviation of 1.5 meV, which is four spacings of the lower half of the modes. The modes have Bose–Einstein statistics, and the structure is frozen at every temperature. Anharmonicity, the long free paths of sound waves, any electrons' heat and a film's interfaces are left out.", "known_error": "It usually reads low, and it failed its check on films. For about 55 bulk oxide glasses at room temperature, it gave a median 0.8 of the measured value, and 0.65 to 1.1 for eight in ten. About a quarter of those were measured as diffusivities, which we multiplied by our own heat capacities. For 19 oxide and nitride films the median was 0.8 too, but that range was 0.5 to 1.6, and it predicted the changes between one laboratory's films no better than assuming none. In–Zn and In–Ga–Zn oxides read 0.45 to 0.75, and no oxide of Hf or Zr could be checked. Other temperatures are nearly unchecked, and the cold values can be much lower still, as Si₃N₄'s was at 100 K.", "at_300_k_w_per_m_k": 0.961, "along_x_y_and_z_at_300_k_w_per_m_k": [0.735, 1.06, 1.09], "by_temperature_w_per_m_k": {"100 K": 0.473, "150 K": 0.663, "200 K": 0.794, "250 K": 0.89, "300 K": 0.961, "400 K": 1.06, "500 K": 1.12, "600 K": 1.16}}, "dielectric_response": {"method": "Perturbation theory in r²SCAN+rVV10 by our DFT code, on a shifted 2×2×2 mesh, with the ions' part from the harmonic modes at Γ. One soft mode can dominate that part in a cell.", "known_error": "These weren't themselves checked against measurements. In 356 oxide cells both constants were a median 2% above those of a method in VASP, whose static constant erred by about 25% against measured oxides. That one was 1.6 to 1.8 times too high for five of nine films with much La or Zr, and only 0.4 to 0.6 of the four highest measured constants, those of Nb₂O₅, SrTa₂O₆, LaLuO₃ and a bismuth borate.", "electronic_dielectric_constant": 2.32, "static_dielectric_constant": 4.95, "mean_born_charges_e": {"La": 3.65, "O": -1.67, "Si": 3.27}}, "run_times": ["r²SCAN+rVV10 relaxation, perturbation theory with a field and Allen–Feldman sums in our DFT code (98 atoms): 481 s on 16 vCPUs (AMD EPYC)."]}